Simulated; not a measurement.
{"formula": "Fe2MnSi", "space_group": "Fm-3m", "property": "magnetic moments under pressure", "method": {"name": "r²SCAN, from cells of slightly less and more volume with the shape and atoms relaxed, at 0 K", "program": "dft", "known_error": "In our tests of r²SCAN on three strongly magnetic metals, the net moment's fall with pressure was within 12% of the measured one in two of them, but three times too small in YFe₂, and in 29 crystals whose d ln m/d ln V was 1 or more, another meta-GGA found no magnetic order in half, and typically differed by a factor of two in the rest."}, "notes": ["The remaining notes are on the crystal's structure and ground state.", "A real form can lie above another if it is made at high pressure or temperature. DFT can also misrank two forms, as r²SCAN puts rutile above anatase, and hcp Co above bcc.", "r²SCAN puts the magnetic metals Cr, Fe and Co too low in energy beside many of their compounds, so one that has been made can seem unstable, most of all where that element is among its competing phases.", "r²SCAN can give a metal moments that are too large, or that the real one lacks, and can choose the wrong order."], "caution": "The crystal's structure or ground state is in some doubt; see the notes after the results.", "structure": {"cell": {"a": 5.57}, "sites": [["Fe", "8c", 0.25, 0.25, 0.25], ["Mn", "4a", 0, 0, 0], ["Si", "4b", 0.5, 0.5, 0.5]], "relaxed_in": "r²SCAN", "starting_structure": "a calculated one from the Materials Project"}, "values": {"log_moment_slope_with_log_volume": 1.58, "hydrostatic_bulk_modulus_GPa": 221}, "ground_state": {"method": "r²SCAN", "program": "dft", "energy_above_hull_meV_per_atom": 84, "magnetic_order": "antiferromagnetic"}, "notes_on_the_results": {"notes": ["With 2% less and more volume (steps of 0.02 in ln V), and the shape and atoms relaxed, in the same magnetic order, the pressure changes by +4.68 and −4.17 GPa, which is a bulk modulus of 221 GPa.", "The integral of the spin density's size, which is 1.24 μB per atom, changes by −2.99% when squeezed and by +3.34% when stretched, so d ln m/d ln V is 1.58.", "The remaining notes are on the crystal's structure and ground state.", "Another structure of this formula, one built by analogy with a form of Fe₂CoSi, in space group F-43m, lies 6 meV per atom below the crystal.", "In its magnetic order, a distortion strains the crystal by up to 0.4% and shifts atoms by up to 0.03 Å, which is averaged out in the structure that is given."]}, "run_times": {"this_property": ["r²SCAN relaxation in a fixed cell, 5 runs (8 atoms, 1,323 k-points, spin-polarised): from 23 s to 56 s (both of those: 3 steps) on 16 vCPUs (AMD EPYC), summing to 3.2 min."]}}